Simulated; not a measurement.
{"material": "amorphous Si₀.₉Al₀.₁O₁.₁₉N₀.₅₁ on GaN", "family": "amorphous insulators on GaN and silicon carbide", "design": {"channel": "GaN", "host": "Si", "guest": "Al", "share": 0.1, "nitrogen": 0.3}, "what": "band alignment of amorphous Si₀.₉Al₀.₁O₁.₁₉N₀.₅₁ on GaN(0001)", "method": "The line-up is the mean of 10 stacks in r²SCAN, and the insulator's edges are the median of 6 vibrating cells in dielectric-dependent PBE0. All were quenched with the learned potential PET-MAD. The channel's edges are HSE06's, with spin–orbit coupling. The code is our DFT code, but for the channel's lattice and spin–orbit shift and the permittivity, which are VASP's. The interfaces are abrupt, with no interlayer. A stack has a gap if r²SCAN gives it over 0.3 eV at its one k-point. The others are averaged in, and the barriers are unsound if they are the majority. The optical permittivity is from r²SCAN in VASP.", "check_against_measurements": {"summary": "Barriers for holes were compared with 18 photoemission values from three groups, mostly of simple oxides on GaN. A change of insulator within one group's values was 0.63 eV off, against 1.03 eV for predicting no change, but among the metal oxides alone it was hardly better than predicting no change. Barriers for electrons failed the same check (1.6 eV off, no better than no change), and oxynitrides, the interface's own dipole and the other properties are unchecked.", "properties": {"barrier for holes": {"bar": "missed, with an error in a change of 0.63 eV, where 0.5 was allowed and predicting no change gives 1.03", "least_change_taken_as_resolved": "0.65 eV"}}, "failed": {"barrier for electrons": "an error in a change of 1.63 eV, against a bar of 0.50 and 1.60 for predicting no change"}}, "known_limit": "Against 12 measured cases on GaN and SiC, ten of this method's conduction edges were within about 0.8 eV, as often high as low. MgO's was about 3 eV too low, and that of an oxide of Al and Ti 1.5 eV too high. So a change in the barrier for electrons between insulators was no better than predicting none.", "caveats": ["By our own rule, a cell is partly crystallised if its cations' strongest Bragg peak is over half a perfect crystal's. Glassy ones have 0.15 to 0.4 of it, and some lie between.", "The hybrid's gaps of these glasses can miss those of real films by about 2 eV either way. Silica's is 9.9 eV against a measured 8.9 (Afanas'ev and Stesmans, 2000), and MgO's barriers on GaN are 2.3 eV for holes and 0.1 for electrons, against a measured 1.2 and 2.8 (Supardan and colleagues, 2019)."], "against_photoemission": "This very pair wasn't compared. In the check's SiO₂ on GaN, the barrier for holes is within 0.1 eV of the median of 2 series of measurements (whose values span 1.2 eV). Nitrogen moves the valence edge, and this design may miss by another amount.", "percent_of_stacks_with_a_gap": 80.0, "channel_gap_ev": 3.154, "values": {"electron_barrier_ev": 3.015, "hole_barrier_ev": 0.939, "insulator_gap_ev": 7.108, "density_g_cm3": 2.425, "optical_permittivity": 2.589}, "standard_errors_of_sampling": {"electron_barrier_ev": 0.16, "hole_barrier_ev": 0.218, "insulator_gap_ev": 0.097, "density_g_cm3": 0.024, "optical_permittivity": 0.019}, "partly_crystallised_but_counted_with_the_rest": {"stacks": "0 of 10", "cells_of_the_glass": "0 of 6"}, "definitions": "The barrier for holes is the channel's valence edge less the insulator's, and that for electrons is the insulator's conduction edge less the channel's. By our own rule, the glass's valence edge passes over one filled level for every 20 anions, which in oxides usually puts it 0.2 to 0.7 eV under the highest, and with nitrogen can put it further. Its conduction edge passes over up to as many empty levels that are spread over fewer than ten atoms.", "run_times": ["r²SCAN and HSE06 on the channel's crystal in our DFT code (4 atoms): 11 s on 16 vCPUs (Intel Xeon).", "melt, quench and vibrations of the glass with PET-MAD, 6 runs (121 atoms): 1,968 to 2,342 s each on 4 vCPUs (AMD EPYC).", "r²SCAN relaxation of the glass in our DFT code, 6 runs (121 atoms): 79 to 375 s each on 16 vCPUs (AMD EPYC, Intel Xeon).", "levels of the glass in our DFT code, once with HSE06 and twice with dielectric-dependent PBE0, 6 runs (121 atoms): 205 to 461 s each on 16 vCPUs (AMD EPYC, Intel Xeon).", "melt and quench of the insulator on the channel with PET-MAD, 10 runs (305 atoms): 994 to 2,190 s each on 16 vCPUs (AMD EPYC, Intel Xeon).", "r²SCAN relaxation of the stack in our DFT code, 10 runs (395 atoms): 376 to 1,124 s each on 16 vCPUs (AMD EPYC, Intel Xeon)."]}